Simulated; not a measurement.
{"formula": "C6H8N2O2", "space_group": "P-1", "property": "spin–orbit splittings at the band edges", "method": {"name": "r²SCAN with spin–orbit coupling", "program": "dft", "known_error": "In our tests on 11 semiconductors with no atom heavier than tellurium, r²SCAN's split-off energies were typically 5% under the measured ones (in Carrier and Wei, arXiv:cond-mat/0403409), while its gaps are usually too narrow, and its spin splittings have had only one test against measurement (Sakano et al., arXiv:1205.3005)."}, "notes": ["The bands, and so the gap, were made self-consistent with spin–orbit coupling, with no atom moved.", "The crystal has an inversion, which with time reversal keeps every level twofold, so no band's spins are split.", "Coordinates of k are in the reciprocal axes of the conventional cell.", "The remaining notes are on the crystal's structure and ground state.", "In a crystal of molecules, the gap in r²SCAN+rVV10 was typically 35 to 45% narrower than by G₀W₀ in our tests."], "structure": {"cell": {"a": 3.788, "b": 5.698, "c": 14.15, "alpha": 100.56, "beta": 96.58, "gamma": 90.84}, "sites": [["C", "2i", 0.0206, 0.2163, 0.224], ["C", "2i", 0.1367, 0.5085, 0.3819], ["C", "2i", 0.1744, 0.4439, 0.2763], ["C", "2i", 0.2366, 0.3065, 0.0771], ["C", "2i", 0.255, 0.7636, 0.4284], ["C", "2i", 0.3415, 0.5853, 0.2268], ["H", "2i", 0.048, 0.9934, 0.9144], ["H", "2i", 0.1416, 0.5254, 0.6093], ["H", "2i", 0.1125, 0.892, 0.391], ["H", "2i", 0.2057, 0.8011, 0.504], ["H", "2i", 0.2837, 0.3807, 0.4194], ["H", "2i", 0.4625, 0.7591, 0.2591], ["H", "2i", 0.5027, 0.6241, 0.0931], ["H", "2i", 0.4615, 0.2035, 0.5733], ["O", "2i", 0.1475, 0.9271, 0.7416], ["O", "2i", 0.2645, 0.2469, 0.9891], ["N", "2i", 0.0672, 0.164, 0.126], ["N", "2i", 0.3729, 0.5175, 0.1302]], "relaxed_in": "r²SCAN+rVV10", "starting_structure": "a measured one from the Crystallography Open Database"}, "values": {"r²SCAN_gap_without_the_coupling_eV": 3.65, "r²SCAN_gap_with_the_coupling_eV": 3.65, "valence_top_at": "zone-boundary point k = (0.5, −0.5, 0)", "conduction_bottom_at": "near k = (0.03, −0.32, 0.38)", "valence_spin_splitting_meV": 0, "valence_spin_splitting_coefficient_α_eV_Å": 0, "conduction_spin_splitting_meV": 0, "conduction_spin_splitting_coefficient_α_eV_Å": 0}, "ground_state": {"method": "r²SCAN+rVV10", "program": "dft", "energy_above_hull_meV_per_atom": 115, "magnetic_order": "none"}, "notes_on_the_results": {"notes": ["Without the coupling, neither edge is a threefold level that lies clear of the other bands, so no split-off energy is given.", "The remaining notes are on the crystal's structure and ground state.", "Its volume ends 6% smaller than in the measured structure from which it began. The calculation leaves out thermal and zero-point expansion."]}, "run_times": {"this_property": ["r²SCAN single point (36 atoms, 36 k-points): 13 s on 4 vCPUs (Intel Xeon 6975P-C).", "r²SCAN single point (36 atoms, 140 k-points): 15 s on 16 vCPUs (Intel Xeon).", "r²SCAN single point with band energies, 2 runs (36 atoms, 36 k-points): 10 s (bands at 159 k-points) and 20 s (bands at 61 k-points) on 16 vCPUs (Intel Xeon).", "r²SCAN+SOC single point with band energies (36 atoms, 36 k-points, with a search for the band edges over many further k-points): 32 s on 16 vCPUs (Intel Xeon).", "Together these used 21 vCPU-minutes."]}}